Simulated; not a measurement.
{"what": "The passage of one W atom through monolayer GaSe with one Se vacancy in the upper face.", "series": ["Metals through monolayer GaSe with one Se vacancy in the upper face (the metal changes)", "W through openings in monolayer GaSe (the opening changes)", "W through sheets with one chalcogen vacancy in the upper face (the sheet changes)"], "method": "Plane-wave PAW DFT in our DFT code, with a smooth cutoff about 450 eV, Gaussian smearing of 0.01 eV, a dipole correction and a search for lower electronic states at each minimum and top. Structures, and every value that names no other method, are from r²SCAN+rVV10 on Γ alone, at its own lattice constant. The values of HSE06+rVV10, rev-vdW-DF2, RPBE are single points at those structures, and not their own minima or saddles. HSE06's rVV10 has our DFT code's own fitted damping. RPBE has no dispersion. VASP 6.6.1 repeated r²SCAN+rVV10's single points with its own PAW datasets, at 600 eV. Each value under energies includes the change that r²SCAN+rVV10 gave on a Γ-centred 3×3 k-mesh. The periodic cell is neutral, with one guest, and the sheet free-standing, with no substrate, metal film or field. Energies are static, with no zero-point or thermal terms, and with collinear spin and no spin–orbit coupling.", "search": "The learned potential PET-MAD-S 1.6 proposed the structures: it dropped the atom on up to ten spots of each face (or of one, where they're alike) and put it at 16 random places in the sheet, all within 2.8 Å of the defect's middle, and relaxed 11 ways through, of which 1 had its minima relaxed in DFT. The minima and tops given here were then relaxed in r²SCAN+rVV10, with every atom free and the cell fixed, the tops by a climbing elastic band. The atom was also dropped into the widest channel in r²SCAN+rVV10 itself. The path is the lowest over all those hops, which may be joined through copies by symmetry. Hops that looked far lower than the highest weren't climbed. No path was tried on which the atom stays behind in place of one of the sheet's, so a lower route may exist.", "lab_check": "The barriers are unchecked, as we found no measured one for a metal's passage through a known opening. Against related measurements, mostly on supported sheets or bulk crystals, r²SCAN+rVV10 missed two of our marks. Taking a top under the free atom's energy plus 0.3 eV as passable, it gave 4 of 5 reported outcomes (3 of them inferred with DFT's help), but not the only one that was blocked, Au at bilayer silica. For K on graphene it gave a binding 46% (0.46 eV) stronger, and a height just over 7% lower, than those on graphite, against marks of 25% and 7%. It met our marks on 6 bond lengths in graphene's holes (1.2% off on average; 4 are EXAFS fits of N-doped carbon powders) and on adatoms' sites and magnetism (5 of 6 right, but not Co's site).", "known_errors": "The search can miss a lower path or minimum. A second one, with other random starts and twice the effort, moved 5 of 58 random cases' barriers by over 0.1 eV: one down by 0.4 eV (53%), and four up by 8 to 14%. Another learned potential led DFT to a barrier over 0.1 eV lower in 2 of 27 (by 4 to 5%), and to such a deeper minimum in 1 of 28 (by 7% of its binding). Cells about twice as large moved 10 barriers by 0.05 eV on average (1.5% of their mean, but 45% of the smallest), and their binding energies by up to 7%, though the cases that depend most on the k-mesh weren't among them. In 4 cases VASP, on the same structures, differed by up to 0.02 eV in the barrier (at most 8%) and up to 0.13 eV in the binding energy (29% of that one).", "definitions": "A minimum counts if the guest has pulled none of the sheet's atoms from its place and lies within 3.6 Å of the defect's axis, or else only where no other was found. A landing is the lowest such one that an atom dropped from that side relaxed into, which can lie within the sheet, or at which the proposed paths stopped at over 2.9 Å from the middle on that side, if the way from there has the same top. A barrier is the path's top over that landing, so it leaves out the energy to get away again afterwards. The binding energy is the free atom's and the empty sheet's, less that of the deepest minimum that counts, which needn't lie on the path. A height is over the sheet's middle plane, as that lies about the atom. The solid metal is bcc W. An atom is out of its place if it has lost over half of its bonds or, except at a landing, if the guest has taken its site. Such exchanges weren't searched for, and can lie much deeper.", "empty_sheet": {"cell": "Ga32Se31", "unstrained_lattice_constant_A": 3.751, "faces_are_alike": false, "widest_straight_channel_radius_to_the_nuclei_A": 2.03, "cell_moment_muB": {"r²SCAN+rVV10": 0.0, "HSE06+rVV10": 0.0, "rev-vdW-DF2": 0.0, "RPBE": 0.0, "r²SCAN+rVV10 in VASP": 0.0}, "highest_filled_and_lowest_empty_level_from_the_upper_vacuum_eV": {"r²SCAN+rVV10": [-5.81, -3.96], "HSE06+rVV10": [-6.02, -3.8]}, "about": "This is the lowest form that was found from starts near the plain cut. One whose atoms have hopped to other sites could be lower.", "largest_move_as_the_opening_relaxed_A": 0.32}, "free_atom_moment_muB": {"r²SCAN+rVV10": 6.0, "HSE06+rVV10": 6.0, "rev-vdW-DF2": 6.0, "RPBE": 6.0, "r²SCAN+rVV10 in VASP": 6.0}, "outcome": "A trap lies on the path, out of which the atom has to climb about 5.2 eV in r²SCAN+rVV10, more than the barrier from above. In r²SCAN+rVV10 the cell's moment is 2 μB at the upper landing and 4 at the top, so the barrier assumes that the spin changes freely on the way. In r²SCAN+rVV10 the opening holds the atom 5.5 eV more tightly than the perfect sheet does, so getting away costs more than passing.", "energies": {"barrier_from_above_eV": {"r²SCAN+rVV10": 2.57, "HSE06+rVV10": 2.5, "rev-vdW-DF2": 2.5, "RPBE": 2.4, "r²SCAN+rVV10 in VASP": 2.56}, "barrier_from_below_eV": {"r²SCAN+rVV10": 3.74, "HSE06+rVV10": 3.65, "rev-vdW-DF2": 3.59, "RPBE": 3.25, "r²SCAN+rVV10 in VASP": 3.75}, "binding_energy_eV": {"r²SCAN+rVV10": 6.48, "HSE06+rVV10": 6.62, "rev-vdW-DF2": 6.63, "RPBE": 5.66, "r²SCAN+rVV10 in VASP": 6.48}, "top_over_the_free_atom_eV": {"r²SCAN+rVV10": -1.29, "HSE06+rVV10": -1.34, "rev-vdW-DF2": -1.6, "RPBE": -0.76, "r²SCAN+rVV10 in VASP": -1.32}, "top_over_the_deepest_minimum_eV": {"r²SCAN+rVV10": 5.19, "HSE06+rVV10": 5.28, "rev-vdW-DF2": 5.03, "RPBE": 4.91, "r²SCAN+rVV10 in VASP": 5.16}, "deepest_minimum_over_the_solid_metal_eV": {"r²SCAN+rVV10": 1.88}, "top_over_the_solid_metal_eV": {"r²SCAN+rVV10": 7.07}, "deepest_minimum_over_an_adatom_on_the_perfect_sheet_eV": {"r²SCAN+rVV10": -5.49, "HSE06+rVV10": -5.63, "rev-vdW-DF2": -5.43, "RPBE": -5.05}, "top_over_an_adatom_on_the_perfect_sheet_eV": {"r²SCAN+rVV10": -0.3, "HSE06+rVV10": -0.34, "rev-vdW-DF2": -0.4, "RPBE": -0.15}}, "agreement": {"barrier_from_above": "The 4 functionals span 0.17 eV (7% of r²SCAN+rVV10's value), and agree on the sign.", "binding_energy": "The 4 functionals span 0.97 eV (15% of r²SCAN+rVV10's value), and agree on the sign.", "top_over_the_free_atom": "The 4 functionals span 0.84 eV (65% of r²SCAN+rVV10's value), and agree on the sign."}, "landing_from_above": {"height_A": 2.57, "nearest_neighbours_A": {"Ga": [2.48, 2.48, 2.72], "Se": [2.73, 2.74]}, "guest_hirshfeld_moment_muB": 1.81, "guest_bader_charge_e": 0.43, "largest_move_of_a_sheet_atom_A": 0.44, "cell_moment_muB": {"r²SCAN+rVV10": 2.0, "HSE06+rVV10": 2.0, "rev-vdW-DF2": 2.0, "RPBE": 2.0, "r²SCAN+rVV10 in VASP": 2.0}, "highest_filled_and_lowest_empty_level_from_the_upper_vacuum_eV": {"r²SCAN+rVV10": [-5.36, -4.56], "HSE06+rVV10": [-5.8, -4.29]}}, "landing_from_below": {"height_A": -1.31, "nearest_neighbours_A": {"Se": [2.45, 2.45, 2.48], "Ga": [2.47, 2.61]}, "guest_hirshfeld_moment_muB": 1.4, "guest_bader_charge_e": 0.89, "sheet_bonds_opened": ["Ga–Se from 2.46 to 4.57 Å", "Ga–Se from 2.46 to 4.57 Å"], "sheet_bonds_made": ["Ga–Ga from 4.21 to 2.45 Å", "Ga–Ga from 4.21 to 2.45 Å"], "largest_move_of_a_sheet_atom_A": 2.63, "cell_moment_muB": {"r²SCAN+rVV10": 2.0, "HSE06+rVV10": 2.0, "rev-vdW-DF2": 2.0, "RPBE": 2.0, "r²SCAN+rVV10 in VASP": 2.0}, "highest_filled_and_lowest_empty_level_from_the_upper_vacuum_eV": {"r²SCAN+rVV10": [-5.15, -4.17], "HSE06+rVV10": [-5.47, -4.05]}}, "deepest_minimum": {"height_A": 0.13, "nearest_neighbours_A": {"Ga": [2.47, 2.47, 2.47, 2.55, 2.55, 2.55], "Se": [2.76]}, "guest_hirshfeld_moment_muB": 1.22, "guest_bader_charge_e": 0.15, "largest_move_of_a_sheet_atom_A": 0.28, "cell_moment_muB": {"r²SCAN+rVV10": 2.0, "HSE06+rVV10": 2.0, "rev-vdW-DF2": 2.0, "RPBE": 2.0, "r²SCAN+rVV10 in VASP": 2.0}, "highest_filled_and_lowest_empty_level_from_the_upper_vacuum_eV": {"r²SCAN+rVV10": [-5.32, -4.18], "HSE06+rVV10": [-5.64, -3.96]}}, "top_of_the_path": {"height_A": -3.72, "nearest_neighbours_A": {"Se": [2.4, 2.46]}, "guest_hirshfeld_moment_muB": 3.46, "guest_bader_charge_e": 0.81, "sheet_bonds_opened": ["Ga–Se from 2.50 to 3.32 Å"], "sheet_bonds_made": ["Ga–Ga from 3.21 to 2.51 Å", "Ga–Ga from 3.21 to 2.45 Å"], "largest_move_of_a_sheet_atom_A": 1.07, "cell_moment_muB": {"r²SCAN+rVV10": 4.0, "HSE06+rVV10": 4.0, "rev-vdW-DF2": 4.0, "RPBE": 4.0, "r²SCAN+rVV10 in VASP": 4.0}, "highest_filled_and_lowest_empty_level_from_the_upper_vacuum_eV": {"r²SCAN+rVV10": [-5.32, -4.83], "HSE06+rVV10": [-5.54, -4.63]}, "energy_of_bending_the_sheet_alone_eV": 2.88}, "path": {"about": "From above to below, in r²SCAN+rVV10, without the finer mesh. Energies count from the landing from above, and the images' include the smearing's entropy.", "steps": [{"minimum_eV": 0.0, "height_A": 2.57, "nearest_neighbours_A": {"Ga": [2.48, 2.48, 2.72], "Se": [2.73, 2.74]}}, {"hop": "not climbed, as it looked far lower than the highest"}, {"minimum_eV": -2.52, "height_A": 0.13, "nearest_neighbours_A": {"Ga": [2.47, 2.47, 2.47, 2.55, 2.55, 2.55], "Se": [2.76]}}, {"hop": "climbed", "top_eV": 0.09, "images_height_A": [0.13, 0.06, -0.04, -0.17, -0.28, -0.43, -0.67, -0.65, -0.68], "images_eV": [-2.52, -2.07, -0.69, -0.13, -0.11, 0.09, -0.38, -0.33, -0.31], "images_cell_moment_muB": [2.0, 0.0, 2.0, 0.0, 0.0, 0.0, 0.0, 0.0, 0.0], "its_dips_relaxed": [{"minimum_eV": -0.42, "height_A": -0.68, "nearest_neighbours_A": {"Ga": [2.44, 2.44, 2.48, 2.53, 2.67, 2.71], "Se": [2.88, 2.92, 2.92]}}]}, {"minimum_eV": -0.31, "height_A": -0.68, "nearest_neighbours_A": {"Ga": [2.48, 2.5, 2.5, 2.52, 2.6, 2.71], "Se": [2.76, 2.81, 2.9]}}, {"hop": "not climbed, as it looked far lower than the highest"}, {"minimum_eV": -0.75, "height_A": -0.09, "nearest_neighbours_A": {"Ga": [2.43, 2.5, 2.55, 2.67, 2.71, 2.77], "Se": [2.64, 2.71, 2.79]}}, {"hop": "not climbed, as it looked far lower than the highest"}, {"minimum_eV": 0.0, "height_A": -1.6, "nearest_neighbours_A": {"Se": [2.31, 2.58, 2.68], "Ga": [2.47, 2.5, 2.58]}}, {"hop": "not climbed, as it looked far lower than the highest"}, {"minimum_eV": -0.1, "height_A": -2.53, "nearest_neighbours_A": {"Se": [2.23, 2.72, 2.72], "Ga": [2.48, 2.48, 2.69]}}, {"hop": "not climbed, as it looked far lower than the highest"}, {"minimum_eV": 0.32, "height_A": -2.65, "nearest_neighbours_A": {"Se": [2.41, 2.41, 2.47], "Ga": [2.52, 2.57, 2.57]}}, {"hop": "climbed", "top_eV": 2.69, "images_height_A": [-2.65, -2.64, -2.82, -3.12, -3.37, -3.76], "images_eV": [0.32, 0.95, 1.76, 1.87, 2.69, 2.62], "images_cell_moment_muB": [0.0, 0.0, 2.0, 2.0, 4.0, 4.0]}, {"minimum_eV": 2.62, "height_A": -3.76, "nearest_neighbours_A": {"Se": [2.43, 2.46, 2.79]}}, {"hop": "climbed", "top_eV": 2.7, "images_height_A": [-3.76, -3.72, -3.05, -1.54, -1.36, -1.38, -1.29, -1.31], "images_eV": [2.62, 2.7, 1.23, -0.74, -0.62, 0.02, 0.05, -1.14], "images_cell_moment_muB": [4.0, 4.0, 2.0, 2.0, 2.0, 2.0, 2.0, 2.0], "its_dips_relaxed": [{"minimum_eV": -1.14, "height_A": -1.3, "nearest_neighbours_A": {"Se": [2.46, 2.46, 2.47], "Ga": [2.46, 2.62]}}]}, {"minimum_eV": -1.14, "height_A": -1.31, "nearest_neighbours_A": {"Se": [2.45, 2.45, 2.48], "Ga": [2.47, 2.61]}}], "crosses_this_far_from_the_axis_A": 0.7}, "structures": {"about": "Cartesian positions in Å, from r²SCAN+rVV10, of the guest and of 24 of the sheet's atoms about its way.", "cell": [[15.003, 0.0, 0.0], [-7.501, 12.993, 0.0], [0.0, 0.0, 19.0]], "empty": ["Ga -1.61 0.93 1.16", "Ga -1.81 1.04 -1.29", "Se 0.00 0.00 -2.59", "Se -1.82 3.13 2.33", "Se -1.87 3.25 -2.37", "Ga 0.00 -1.85 1.16", "Ga 0.00 -2.09 -1.29", "Se 1.80 -3.14 2.33", "Se 1.88 -3.25 -2.37", "Ga 1.61 0.93 1.16", "Ga 1.81 1.04 -1.29", "Se 3.62 0.01 2.33", "Se 3.75 -0.01 -2.37", "Ga 0.00 4.33 1.22", "Ga 0.00 4.34 -1.21", "Se 1.82 3.13 2.33", "Se 1.87 3.25 -2.37", "Ga -5.58 1.08 1.24", "Se -3.62 0.01 2.33", "Se -3.75 -0.01 -2.37", "Ga -3.75 -2.16 1.22", "Ga -3.76 -2.17 -1.21", "Se -1.80 -3.14 2.33", "Se -1.88 -3.25 -2.37"], "landing_from_above": ["W -0.84 -0.48 2.45", "Ga -1.77 1.26 0.94", "Ga -1.91 1.14 -1.46", "Se 0.00 0.00 -2.48", "Se -1.90 3.26 2.35", "Se -1.87 3.34 -2.53", "Ga 0.23 -2.15 0.95", "Ga 0.04 -2.22 -1.45", "Se 1.88 -3.28 2.36", "Se 1.96 -3.29 -2.52", "Ga 1.37 0.78 1.49", "Ga 1.76 1.01 -0.99", "Se 3.65 -0.04 2.39", "Se 3.69 0.02 -2.24", "Ga 0.00 4.34 1.22", "Ga -0.02 4.34 -1.22", "Se 1.79 3.18 2.39", "Se 1.86 3.18 -2.24", "Ga -5.55 1.11 1.22", "Se -3.55 -0.05 2.44", "Se -3.80 -0.02 -2.48", "Ga -3.75 -2.16 1.21", "Ga -3.73 -2.15 -1.23", "Se -1.82 -3.03 2.44", "Se -1.92 -3.27 -2.47"], "landing_from_below": ["W -1.77 1.02 -1.31", "Ga -2.59 1.50 0.96", "Ga -0.28 0.16 0.66", "Se 0.24 -0.14 -2.17", "Se -1.93 3.32 2.46", "Se -1.89 3.27 -2.29", "Ga -0.11 -2.24 1.09", "Ga 0.08 -2.54 -1.31", "Se 1.81 -3.17 2.32", "Se 1.98 -3.36 -2.61", "Ga 1.89 1.21 1.09", "Ga 2.23 1.20 -1.31", "Se 3.65 0.02 2.32", "Se 3.90 -0.04 -2.60", "Ga -0.04 4.33 1.24", "Ga 0.05 4.33 -1.20", "Se 1.86 3.28 2.38", "Se 1.86 3.31 -2.52", "Ga -5.73 1.09 1.29", "Se -3.84 0.01 2.46", "Se -3.77 0.00 -2.29", "Ga -3.77 -2.13 1.24", "Ga -3.72 -2.21 -1.20", "Se -1.91 -3.25 2.38", "Se -1.94 -3.27 -2.52"], "deepest_minimum": ["W 0.00 0.00 -0.08", "Ga -1.71 0.99 1.41", "Ga -1.86 1.07 -1.46", "Se 0.00 0.00 -2.84", "Se -1.88 3.23 2.42", "Se -1.90 3.30 -2.43", "Ga 0.00 -1.97 1.41", "Ga 0.00 -2.15 -1.46", "Se 1.86 -3.24 2.42", "Se 1.91 -3.30 -2.43", "Ga 1.71 0.99 1.41", "Ga 1.86 1.07 -1.46", "Se 3.74 0.01 2.42", "Se 3.81 -0.01 -2.43", "Ga 0.00 4.28 1.23", "Ga 0.00 4.29 -1.21", "Se 1.88 3.23 2.42", "Se 1.90 3.30 -2.43", "Ga -5.61 1.09 1.24", "Se -3.74 0.01 2.42", "Se -3.81 -0.01 -2.43", "Ga -3.71 -2.14 1.23", "Ga -3.72 -2.15 -1.21", "Se -1.86 -3.24 2.42", "Se -1.91 -3.30 -2.43"], "top_of_the_path": ["W -1.95 -0.10 -3.59", "Ga -0.62 0.55 1.35", "Ga -1.59 1.17 -0.80", "Se 0.21 -0.11 -2.53", "Se -1.73 3.00 2.29", "Se -1.82 3.13 -2.27", "Ga -0.31 -1.93 1.28", "Ga -0.01 -2.29 -1.18", "Se 1.71 -3.13 2.28", "Se 1.87 -3.32 -2.43", "Ga 1.71 1.30 1.17", "Ga 2.21 1.36 -1.24", "Se 3.58 0.08 2.28", "Se 3.79 0.00 -2.54", "Ga 0.00 4.31 1.24", "Ga 0.07 4.36 -1.21", "Se 1.96 3.39 2.39", "Se 1.90 3.39 -2.56", "Ga -5.65 1.01 1.35", "Se -3.75 -0.03 2.30", "Se -3.69 0.00 -1.86", "Ga -3.87 -2.21 1.39", "Ga -3.80 -2.38 -1.04", "Se -1.96 -3.29 2.46", "Se -1.94 -3.20 -2.45"]}, "run_times": ["relaxation with r²SCAN+rVV10 in our DFT code (4 atoms): 10 s on 8 vCPUs (AMD EPYC).", "starting structures, relaxed by the learned potential PET-MAD-S 1.6 (63 atoms): 33 s on 4 vCPUs (AMD EPYC).", "r²SCAN+rVV10 relaxations in our DFT code, with searches for lower electronic states, 29 runs (63 to 64 atoms): 45 to 1,157 s each on 16 vCPUs (AMD EPYC, Intel Xeon).", "a search for resting places and paths, by the learned potential PET-MAD-S 1.6 (64 atoms): 2,873 s on 8 vCPUs (AMD EPYC).", "r²SCAN+rVV10 climbing elastic band in our DFT code, with a search for lower electronic states at its top, 3 runs (64 atoms): 2,405 to 2,641 s each on 16 vCPUs (AMD EPYC, Intel Xeon).", "single points in our DFT code, with searches for lower electronic states, by r²SCAN+rVV10, rev-vdW-DF2, RPBE, 6 runs (1 to 64 atoms): 36 to 1,196 s each on 16 vCPUs (AMD EPYC, Intel Xeon).", "HSE06+rVV10 single point in our DFT code, started from r²SCAN+rVV10's, with searches for lower electronic states, 6 runs (1 to 64 atoms): 16 to 37 s each on one H200.", "single points in our DFT code, with searches for lower electronic states, by r²SCAN+rVV10 (63 atoms): 393 s on 16 vCPUs (AMD EPYC).", "r²SCAN+rVV10 relaxation of the solid metal in our DFT code (1 atoms): 9 s on 8 vCPUs (AMD EPYC)."]}